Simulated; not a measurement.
{"formula": "NbRuSb", "space_group": "F-43m", "property": "point defect", "of": {"defect": "Nb vacancy"}, "method": {"name": "HSE06 supercell at one k-point, with the atoms held where r²SCAN left them after a search in PBEsol, and corrected for its size", "program": "VASP 6.6.1, with our DFT code for the band gap and the permittivities, our DFT code for the step to the valence-band top, and pydefect 0.10.1 for the correction", "known_error": "This sort of defect wasn't checked systematically, but donors' levels deeper than 0.1 eV were 0.3 eV from measured ones on average, and anion vacancies' 0.5 eV. Any check of this hybrid's levels against measurement, here or in the notes, used r²SCAN's step from the supercell's highest filled level to the valence-band top. None was repeated with the hybrid's own step, which is used here. That step is calculated in our DFT code, and is taken to be the same in VASP."}, "notes": ["Each charge's spin was chosen in PBEsol, at a k-point that splits degenerate levels, so a higher one may be the true one."], "caution": "Some of these results are doubtful; see the notes after them.", "values": {"host_band_gap_eV": 1.02, "stable_charges": null, "transition_levels": [{"charges": "+1/-2", "above_valence_band_eV": 0.61, "below_conduction_band_eV": 0.41}, {"charges": "-2/-3", "above_valence_band_eV": 0.74, "below_conduction_band_eV": 0.28}]}, "structure": {"cell": {"a": 6.162}, "sites": [["Nb", "4a", 0, 0, 0], ["Ru", "4c", 0.25, 0.25, 0.25], ["Sb", "4b", 0.5, 0.5, 0.5]], "relaxed_in": "r²SCAN", "starting_structure": "a calculated one from the Materials Project"}, "ground_state": {"method": "r²SCAN", "program": "our DFT code", "energy_above_hull_meV_per_atom": 0, "magnetic_order": "none"}, "notes_on_the_results": {"notes": ["Charges from +3 to −3 were calculated, in a supercell of 48 atoms whose images lie 10.7 Å apart. There, at one mean-value k-point, away from Γ, VASP relaxed 18 defect structures with PBEsol, and then, with r²SCAN, the best at each charge that the defect held. A relaxation stops, often at its first step in the second functional, once it is predicted to gain under 4 meV more in the first or 8 meV in the second, and that gain is counted. One that runs out of steps may have up to 50 meV left. The size correction (after Kumagai and Oba) uses a static permittivity of 35.", "VASP then ran HSE06 on six of the defect's structures and on the perfect cell, with the atoms held. Those are the states that were stable in r²SCAN or might become so, and the hybrid hasn't tested any other charge. The valence-band top is the perfect cell's highest level, moved by HSE06's own step from its k-point to the true top, and the gap of 1.0 eV is HSE06's by our DFT code. These values leave out spin–orbit coupling, which narrows the ground state's gap by 0.02 eV. The step from the perfect cell's highest filled level to the valence-band top is 0.42 eV, by two HSE06 runs in our DFT code on r²SCAN's structures: the perfect supercell at its one k-point, and the crystal's own cell on a k-mesh. Having only one k-point shifts that level, usually downwards through the exact exchange, and counting the step from it cancels that error.", "The study in r²SCAN has these doubts. A separate search, for the crystal's doping limits, found this defect lower, with a formation energy at the valence-band top of 5.33 eV at a charge of −4 and 6.11 eV at −5. So which charges are stable isn't settled, nor is any level or energy that this undercuts. The hybrid ran only on its structures, so a level beside a charge of −4 and −5 isn't settled here either.", "As the Fermi level rises through the gap, the defect's charge seems to go from +1 to −2, then −3. (+1/−2) lies 0.61 eV above the valence-band top and 0.41 eV below the conduction-band bottom. It takes more than one electron at once, but there the charge 0 lies 0.04 eV higher and −1 lies 0.03 eV higher, so near that a negative U isn't shown. (−2/−3) lies 0.74 eV above the valence-band top and 0.28 eV below the conduction-band bottom.", "Counting from the valence-band top, the study from r²SCAN's energies, in the same gap, has (+1/−2) at 0.71 eV; (−2/−3) at 0.80 eV.", "At a charge of +1, its 4 nearest Ru (at first 2.67 Å away) move about 0.1 Å inwards, and its 6 nearest Sb (at first 3.08 Å away) move about 0.05 Å outwards. At a charge of −2, with three unpaired electrons and 66% of the atoms' spin on four Ru, its 4 nearest Ru (at first 2.67 Å away) move about 0.1 Å outwards, and its 6 nearest Sb (at first 3.08 Å away) move about 0.05 Å inwards. At a charge of −3, with two unpaired electrons and 63% of the atoms' spin on three Ru, its 4 nearest Ru (at first 2.67 Å away) move about 0.1 Å outwards, and its 6 nearest Sb (at first 3.08 Å away) move about 0.05 Å inwards.", "That near the conduction-band bottom, and at so high a charge, (−2/−3) may not lie in the gap at all, given the error of the correction for the cell's size.", "The remaining notes are on the crystal's structure and ground state.", "Without spin–orbit coupling, a narrow gap in r²SCAN of a compound of Sb, Te, Hg or Tl can be too wide as well as too narrow."]}, "run_times": {"this_property": ["Our DFT code, r²SCAN single point (3 atoms, 6×6×6 k-mesh): 6 s on 4 vCPUs (AMD EPYC).", "Our DFT code, HSE06 single point with band energies (3 atoms, 6×6×6 k-mesh, bands at 3 k-points): 20 s on 16 vCPUs (AMD EPYC).", "Our DFT code, r²SCAN single point with band energies (3 atoms, 7×7×7 k-mesh, bands at 4 k-points): 5 s on 4 vCPUs (AMD EPYC).", "Our DFT code, r²SCAN DFPT Γ-point phonons, permittivity and Born charges with their ground state (3 atoms, 6×6×6 k-mesh, further k-points of its own for the field's response): 14 s on 4 vCPUs (AMD EPYC).", "pydefect, finite-size charge corrections, 27 runs: 2 to 4 s each on 4 vCPUs, summing to 67 s.", "Our DFT code, HSE06 single point of the perfect supercell for the step to the valence-band top (48 atoms, 1 k-point): 43 s on 16 vCPUs (Intel Xeon).", "Our DFT code, HSE06 single point with band edges for the step to the valence-band top (3 atoms, 392 k-points): 23 s on 16 vCPUs (Intel Xeon).", "Its runs, timed or not, include those on the perfect crystal, and the semilocal search for the defect's structures."]}}